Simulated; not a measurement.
{"formula": "Li2CaGeSe4", "space_group": "I-42m", "property": "Bader charges", "method": {"name": "r²SCAN, with Bader's analysis of the density", "program": "our DFT code", "known_error": "In our tests on over 100 crystals, our DFT code's and VASP's mean charges of an element differed by 0.01 e in the median, and by about 0.3 e at most, in perchlorates, where our DFT code's match a calculation with all the electrons."}, "notes": ["A Bader charge is not an oxidation state: in a salt it's usually smaller, and in an alloy it also counts how the atoms share the space.", "Our own script averages the atoms' charges, and gives any maximum of the density on a bond between two like atoms of a non-metal or metalloid to those atoms.", "The remaining notes are on the crystal's structure and ground state.", "The gap in r²SCAN is typically 20 to 30% too narrow, by our tests."], "values": {"mean_charges_e": {"Li": 0.89, "Ca": 1.56, "Ge": 1.06, "Se": -1.1}, "mean_basin_volumes_Å3": {"Li": 3.9, "Ca": 15.3, "Ge": 14.4, "Se": 36.7}}, "structure": {"cell": {"a": 6.869, "c": 7.821}, "sites": [["Li", "4d", 0, 0.5, 0.25], ["Ca", "2a", 0, 0, 0], ["Ge", "2b", 0, 0, 0.5], ["Se", "8i", 0.1992, 0.1992, 0.3287]], "relaxed_in": "r²SCAN", "starting_structure": "a calculated one, made by putting other elements into a structure from the Materials Project or the Crystallography Open Database and relaxing it with the learned potential PET-OMat"}, "ground_state": {"method": "r²SCAN", "program": "our DFT code", "energy_above_hull_meV_per_atom": 19, "magnetic_order": "none"}, "run_times": {"this_property": ["Our DFT code, r²SCAN single point with Bader charges (8 atoms, 192 k-points): 21 s on 4 vCPUs (Intel Xeon)."]}}